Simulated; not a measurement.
{"formula": "Ba4IrI2Br", "space_group": "P2/m", "property": "optical response and colour of a metal", "method": {"name": "r²SCAN+rVV10", "program": "dft", "known_error": "In our tests on 21 metals, its reflectance near 633 nm missed the measured one by 4 percentage points in the median, but by 19 to 28 in copper, TiN and AuAl₂, and in an earlier test by 38 in VN."}, "notes": ["The spectrum is that of independent particles, without local fields or spin–orbit coupling. The free electrons' damping isn't calculated, but taken as 0.1 eV. The transitions between bands are smeared by 0.1 eV, and their lifetimes, which would smooth peaks and dips, are left out.", "A reflectance is a flat surface's at normal incidence, and the colour is that of its mirror reflection in daylight. They and ε are means over polarisations. The film is free-standing and has that mean ε, and the sunlight is AM1.5G. The sphere is far smaller than the wavelength, and a value for a range is a mean over photon energy.", "The lowest plasmon is taken as the first energy at which ε₁ rises through zero with an ε₂ under 2, or under 5 if that zero is sharp. The strongest peak of energy loss can lie far higher."], "structure": {"cell": {"a": 8.31, "b": 4.542, "c": 8.669, "beta": 105.24}, "sites": [["Ba", "2m", 0.2224, 0, 0.7919], ["Ba", "2n", 0.2143, 0.5, 0.2032], ["Ir", "1a", 0, 0, 0], ["I", "1f", 0, 0.5, 0.5], ["I", "1g", 0.5, 0, 0.5], ["Br", "1e", 0.5, 0.5, 0]], "relaxed_in": "r²SCAN+rVV10", "starting_structure": "a calculated one from the Alexandria database"}, "values": {"unscreened_plasma_energy_of_free_electrons_eV": 2.24, "least_unscreened_plasma_energy_over_polarisations_eV": 0.88, "polarisation_of_plasmon_and_onset": "in the direction in which the crystal conducts best", "lowest_plasmon_eV": 1.52, "interband_onset_eV": null, "width_of_clear_window_above_plasmon_eV": 0.17, "reflectance_percent": {"450 nm": 28, "550 nm": 23, "633 nm": 19, "650 nm": 18}, "permittivity_at_633_nm": {"ε1": 5.9, "ε2": 2.2}, "interband_ε2": {"0.5 eV": 9.2, "0.75 eV": 5.1, "1 eV": 2.2, "1.25 eV": 1.6, "1.5 eV": 1.4, "2 eV": 2.2, "3 eV": 5.9, "5 eV": 3.1}, "colour_CIELAB": {"L*": 54, "a*": -1, "b*": -9, "C*": 9}, "sunlight_absorbed_by_an_opaque_piece_percent": 72, "daylight_through_a_10_nm_film_percent": 67, "width_of_hyperbolic_range_eV": 0.53, "absorption_of_a_small_sphere_in_water_um2_per_um3": {"400 to 700 nm": 11, "700 to 1350 nm": 12}, "mean_interband_ε2_from_800_to_2500_nm": 3.5}, "ground_state": {"method": "r²SCAN+rVV10", "program": "dft", "energy_above_hull_meV_per_atom": 18, "magnetic_order": "none"}, "notes_on_the_results": {"notes": ["The free electrons' plasma energy is 2.24 eV (3.5 along b, 1.5 at 33° from c and 0.9 at 18° from a). The plasmon is given for light polarised in the direction in which the crystal conducts best. With the transitions between bands, the lowest plasmon lies at 1.52 eV, where that polarisation's ε₁ rises through zero and ε₂, with the free electrons' part, is 1.3.", "Up to 8 eV, the mean ε₂ of the transitions between bands has local peaks of 6.5 at 2.8 eV and 5.2 at 7.5 eV. For light polarised in the direction in which the crystal conducts best, the ε₂ of the transitions between bands is already over 1 at 0.3 eV, the lowest energy that is looked at, so no onset is given. But it falls under 1 higher up. Counting only energies below 5 eV, it stays there longest from 1.33 eV, and that stretch ends at 1.68 eV. It stays under 1 from the plasmon up to 1.68 eV, which is a clear window of 0.17 eV.", "At 633 nm, by axis, ε is 2.7 + 1.6i along b, 6.9 + 2.8i at 33° from c and 8.2 + 2.2i at 18° from a. Depending on the polarisation, the reflectance runs from 10 to 24%, a contrast of 14 points.", "Between 0.5 and 5 eV, a small sphere of it in water absorbs with its most prominent peak at 1.23 eV, where its cross-section for each volume is 27 μm² per μm³ and ε is −3.3 + 1.7i for the polarisation that absorbs most. The sphere's plasmon needs ε₁ near −3.5 and a small ε₂.", "From 0.84 eV to 1.37 eV the crystal is hyperbolic: ε₁ is negative for one polarisation and positive for another, and in both larger in size than ε₂. The loss matters least at 1.16 eV, where ε is −4.5 + 2.0i along b and 6.1 + 2.6i at 18° from a. Its lower end is set by the positive ε₁, and just beyond it ε is 3.9 + 4.0i at 15° from a. Its upper end is set by the negative ε₁, and just beyond it ε is −1.4 + 1.4i along b."]}, "run_times": {"this_property": ["r²SCAN+rVV10 single point with independent-particle optics (8 atoms, 200 k-points, 100-point k-mesh for the optics, 158 bands, k·p interpolation between the k-points): 95 s on 16 vCPUs (Intel Xeon)."]}}